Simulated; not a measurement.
{"formula": "Sr3Fe2RhO9", "space_group": "P4/mmm", "property": "magnetic moments under pressure", "method": {"name": "r²SCAN+U (U = 2.5 eV on Fe), from cells of slightly less and more volume with the shape and atoms relaxed, at 0 K", "program": "dft", "known_error": "In our tests of r²SCAN on three strongly magnetic metals, the net moment's fall with pressure was within 12% of the measured one in two of them, but three times too small in YFe₂, and in 29 crystals whose d ln m/d ln V was 1 or more, another meta-GGA found no magnetic order in half, and typically differed by a factor of two in the rest."}, "notes": ["The remaining notes are on the crystal's structure and ground state.", "r²SCAN+U can choose the wrong magnetic order, or give one to a crystal that really has none."], "caution": "The crystal's structure or ground state is in some doubt; see the notes after the results.", "values": {"log_moment_slope_with_log_volume": 0.47, "hydrostatic_bulk_modulus_GPa": 161}, "structure": {"cell": {"a": 3.871, "c": 11.756}, "sites": [["Sr", "1a", 0, 0, 0], ["Sr", "2g", 0, 0, 0.3231], ["Fe", "2h", 0.5, 0.5, 0.1638], ["Rh", "1d", 0.5, 0.5, 0.5], ["O", "1c", 0.5, 0.5, 0], ["O", "2e", 0, 0.5, 0.5], ["O", "2h", 0.5, 0.5, 0.3311], ["O", "4i", 0, 0.5, 0.165]], "relaxed_in": "r²SCAN+U (U = 2.5 eV on Fe)", "starting_structure": "a calculated one, made by putting other elements into a structure from the Materials Project or the Crystallography Open Database and relaxing it with the learned potential PET-OMat"}, "ground_state": {"method": "r²SCAN+U", "program": "dft", "energy_above_hull_meV_per_atom": 26, "magnetic_order": "ferromagnetic"}, "notes_on_the_results": {"notes": ["With 2% less and more volume (steps of 0.02 in ln V), and the shape and atoms relaxed, in the same magnetic order, the pressure changes by +3.37 and −3.07 GPa, which is a bulk modulus of 161 GPa. Each 1% of volume changes a by 0.30% and c by 0.41%.", "The integral of the spin density's size, which is 0.69 μB per atom, changes by −0.95% when squeezed and by +0.93% when stretched, so d ln m/d ln V is 0.47. The net moment changes by −0.097 and +0.100 μB per formula unit.", "The remaining notes are on the crystal's structure and ground state.", "Another structure of this formula, one from Alexandria in space group P-3m1, lies 13 meV per atom below the crystal.", "The Fe and Rh ions lie on a symmetry axis and, by a rough count from the net moment, may have their d level partly filled, and no run started from a Jahn–Teller distortion that alternates from ion to ion. So r²SCAN+U could have missed a gap that needs such a distortion, or an order of the orbitals or charges.", "The crystal comes out as a metal with its U, which suits insulators: a U favours moments, and an order of charges or orbitals that would open a gap can be missed.", "The ground state leaves out spin–orbit coupling, which is strong on Rh, and can change or remove the moments, and with them the order and any gap."]}, "run_times": {"this_property": ["r²SCAN+U relaxation in a fixed cell, 5 runs (15 atoms, 486 k-points, spin-polarised): from 35 s (3 steps) to 50 s (4 steps) on 16 vCPUs (Intel Xeon), summing to 3.2 min."]}}